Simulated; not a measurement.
{"material": "amorphous SiO₂/largely crystalline HfO₂ with an oxide layer of 75% Ti and 25% Y", "family": "dipole layers between amorphous silica and largely crystalline hafnia", "design": {"dopant": "Ti", "codopant": "Y", "share": 25}, "added_cations_1e14_per_cm2": {"Ti": 5.44, "Y": 1.81}, "method": "Learned potentials made this structure. NEP89 quenched the two films, and PET-MAD relaxed them, and then, with every mass set to 25 u, melted the middle of the stack at 5000 K, held it at 3200 K for 4.5 ps, cooled it to 1400 K in 9 ps and then to 100 K, and relaxed it. r²SCAN at 500 eV (PAW, Γ point, dipole correction) then relaxed it for up to 12 steps, towards 0.12 eV/Å. Atoms tagged 0 stayed where the potentials put them, and those tagged 2 moved as one body. The undoped stacks' and crystalline oxides' values were calculated beforehand in the DFT code, with the same PAW files. A threshold shift is the vacuum step of a blank, which is the same stack with a layer of HfO₂, less this stack's.", "check_against_measurements": "This method missed its check: for six elements, differences between mean shifts were 0.32 V off, where 0.25 was allowed and predicting no change gives 0.44. That supports a large change's direction, and not its size. The other quantities are unchecked. Measured with Ti alone, in other stacks: about +0.25 V for 1 nm of its oxide (Maeng et al., Applied Physics Letters 96, 082905, 2010). Measured with Y alone, in other stacks: −0.14 V for 0.1 nm of its oxide, and −0.22 V for 0.7 nm (Zheng et al., IEEE Transactions on Electron Devices, 2022).", "limits": "There is no silicon channel, gate metal or fixed charge, and the layer was put at the interface by hand. The potentials have no explicit long-range electrostatics. PET-MAD's energies favour large dipoles more than r²SCAN's do, so it probably exaggerates differences between layers. The slab's free faces can set its gap. The melt's height is fixed by an assumed volume for each oxide, which the added thickness mostly repeats.", "note": "This is one small glass. Its step scatters from glass to glass by 0.6 to 1.2 V, depending on the layer, so only the mean of many is a prediction. A state's shares are as the DFT code divides it among the atoms, and another division would give other shares.", "zero_of_the_shifts": "The blank only adds HfO₂ to HfO₂, which should shift nothing, yet its vacuum step lies 0.26 ± 0.05 V from that of the stack with no layer, for an unknown cause. So the zero of these shifts is unsure by about that much, and those from the blank were mostly more negative than the measured ones. This layer's mean shift is negative from the blank and positive from the stack with no layer, so the calculation doesn't show which way it moves a threshold.", "threshold_shift_of_all_cells_V": {"mean": -0.105, "standard_error": 0.063, "cells": 127, "mean_from_the_stack_with_no_layer": 0.158}, "r2SCAN": {"vacuum_step_hafnia_less_silica_eV": -1.662, "slab_gap_eV": 3.272, "highest_filled_state_shares": {"O": 0.94, "Si": 0.03, "Hf": 0.01, "Ti": 0.01, "Y": 0.02}, "lowest_empty_state_shares": {"O": 0.22, "Si": 0.01, "Hf": 0.03, "Ti": 0.74, "Y": 0.0}, "threshold_shift_V": -0.16, "largest_force_left_eV_per_angstrom": 0.107, "dopants": {"Ti": {"effective_coordination_number": 4.47, "oxygen_bond_angstrom": 1.88, "share_of_its_oxygens_on_Si": 0.12, "share_of_its_oxygens_on_Hf": 0.88}, "Y": {"effective_coordination_number": 5.26, "oxygen_bond_angstrom": 2.242, "share_of_its_oxygens_on_Si": 0.17, "share_of_its_oxygens_on_Hf": 0.83}}, "Si_O_Si_bridges": 43, "oxygens_on_one_Si": 11, "O_O_bonds": 0}, "structure_from_the_learned_potentials": {"cell_angstrom": [10.5, 10.5, 29.0], "elements": "O O Si O O O O O O Si Si Si Si O O Si O Si O O O Si Si O O Si O O Si O O O O Si O Si Si O O Si O O O O O O O O Si O O O Si O O O O Si Si Si Si O Si Si O O O O O Si O O Hf O O Hf O Hf Hf O O O Hf Hf O O Hf O Hf O Hf O O O Hf O Hf O O O O O Hf O O O O O O O O O O O O O O O O Hf O O Hf Hf O O O Hf O O Hf Hf O O O Hf O O Hf Hf O Hf Hf Hf Ti O Ti O O O Y O Ti O Ti O Ti O O Y O Ti O O O O O", "tags": "11001001010010001110111011101010100111100110100101100101011000010011101021212121212121112222221211111221222211121111211111121122221122221221212211111111111111111111111", "positions_angstrom": [[1.012, 0.814, 12.569], [4.813, 9.893, 11.566], [0.344, 5.976, 6.226], [9.718, 9.804, 5.414], [4.63, 3.086, 10.906], [4.152, 6.838, 7.913], [7.251, 0.693, 5.298], [8.992, 4.136, 11.244], [0.529, 8.757, 7.533], [6.241, 9.389, 11.03], [0.458, 9.596, 8.905], [3.5, 6.407, 6.486], [9.052, 6.546, 15.008], [6.832, 5.11, 6.776], [0.654, 3.058, 7.957], [5.507, 4.121, 6.644], [6.86, 10.256, 9.805], [9.93, 8.277, 11.347], [8.035, 5.581, 9.219], [6.113, 8.684, 7.918], [1.148, 2.542, 10.486], [5.521, 3.77, 9.741], [8.306, 5.566, 10.85], [4.323, 5.068, 6.029], [9.512, 9.567, 12.418], [3.138, 9.626, 10.758], [9.781, 6.718, 16.507], [5.189, 3.599, 8.152], [0.31, 2.087, 9.203], [5.562, 2.706, 5.772], [6.337, 7.809, 10.73], [8.28, 10.356, 7.502], [7.023, 9.768, 12.407], [6.818, 10.139, 8.185], [4.544, 0.043, 5.382], [1.951, 1.718, 11.622], [4.37, 2.842, 12.501], [6.951, 5.626, 11.773], [9.775, 9.013, 9.888], [5.759, 1.071, 5.936], [3.595, 9.379, 7.533], [7.925, 5.388, 15.08], [6.959, 3.07, 10.067], [9.48, 6.137, 7.155], [2.741, 2.756, 12.572], [8.721, 3.647, 7.506], [3.735, 7.748, 5.524], [1.734, 9.278, 9.903], [0.486, 8.895, 5.899], [9.267, 2.022, 9.655], [0.769, 7.942, 12.172], [1.92, 6.02, 6.703], [4.563, 8.34, 8.337], [8.3, 1.594, 12.011], [1.916, 9.595, 5.454], [5.342, 5.379, 9.889], [0.292, 7.362, 5.329], [5.649, 6.371, 11.127], [8.308, 0.176, 12.806], [8.717, 0.44, 6.03], [3.476, 9.358, 5.904], [0.119, 4.393, 5.747], [10.071, 3.192, 6.741], [8.354, 2.695, 10.793], [9.642, 1.796, 6.029], [0.574, 0.648, 8.529], [4.238, 6.588, 11.882], [2.837, 9.155, 12.405], [4.936, 1.476, 13.179], [8.234, 5.179, 7.643], [9.122, 6.9, 11.232], [5.866, 0.78, 7.532], [6.6, 5.975, 22.175], [3.725, 6.277, 16.236], [4.851, 7.089, 21.884], [4.532, 10.125, 13.646], [6.598, 4.602, 23.647], [4.96, 4.41, 19.639], [1.352, 3.312, 23.275], [6.679, 0.288, 20.023], [3.102, 4.603, 23.646], [10.362, 8.535, 19.765], [8.351, 8.562, 23.271], [1.006, 9.556, 13.464], [1.354, 9.817, 21.688], [6.52, 7.647, 16.681], [8.245, 4.234, 19.65], [5.77, 9.682, 15.245], [3.1, 5.975, 22.172], [3.1, 9.852, 23.647], [10.101, 0.729, 22.171], [10.101, 4.605, 23.648], [3.101, 2.162, 23.701], [6.601, 7.412, 23.7], [1.497, 9.709, 19.514], [1.352, 4.566, 21.691], [10.173, 7.026, 18.458], [5.842, 8.421, 19.2], [10.293, 6.042, 14.152], [0.363, 9.935, 15.43], [3.155, 8.545, 19.603], [8.349, 4.567, 21.692], [8.351, 3.311, 23.274], [3.02, 5.704, 20.04], [10.101, 2.164, 23.699], [3.1, 7.411, 23.697], [4.851, 1.84, 21.884], [10.101, 7.415, 23.699], [2.972, 0.761, 10.795], [1.894, 8.022, 14.699], [6.693, 5.792, 20.127], [8.349, 9.816, 21.687], [1.286, 2.851, 17.937], [8.471, 10.241, 17.548], [3.264, 2.953, 16.152], [7.956, 5.347, 17.974], [8.35, 7.091, 21.883], [2.88, 10.36, 14.806], [6.548, 3.246, 19.491], [4.781, 10.121, 19.496], [2.999, 0.554, 20.115], [4.461, 0.903, 17.976], [7.714, 9.495, 15.77], [6.6, 0.726, 22.174], [4.094, 8.624, 9.829], [5.803, 4.08, 16.369], [10.1, 9.855, 23.64], [1.352, 8.562, 23.271], [4.85, 9.813, 21.69], [1.352, 1.843, 21.884], [8.419, 9.692, 19.543], [1.311, 4.208, 19.451], [4.852, 4.564, 21.689], [6.602, 2.162, 23.7], [6.601, 9.853, 23.646], [4.851, 8.559, 23.273], [1.427, 5.672, 18.009], [8.35, 1.843, 21.883], [3.1, 0.726, 22.175], [3.132, 6.949, 18.349], [1.35, 7.092, 21.882], [4.217, 4.415, 15.266], [10.1, 5.977, 22.175], [4.852, 3.311, 23.273], [3.044, 7.133, 13.157], [4.49, 7.897, 14.064], [4.874, 7.908, 15.911], [10.04, 0.478, 19.845], [9.93, 3.19, 19.532], [2.76, 5.574, 14.001], [10.012, 1.632, 17.861], [4.906, 4.007, 13.476], [6.613, 6.988, 18.539], [10.121, 5.673, 19.965], [7.576, 4.291, 16.474], [4.954, 5.956, 18.353], [3.045, 2.022, 17.72], [1.712, 0.32, 17.692], [8.296, 7.788, 18.789], [1.319, 6.159, 15.61], [8.454, 8.021, 14.716], [1.913, 9.55, 16.217], [8.564, 2.88, 16.89], [8.28, 0.334, 14.402], [1.359, 8.161, 17.663], [3.358, 3.285, 19.139], [3.786, 8.712, 17.057]]}, "structure_after_r2SCAN": {"cell_angstrom": [10.5, 10.5, 29.0], "elements": "O O Si O O O O O O Si Si Si Si O O Si O Si O O O Si Si O O Si O O Si O O O O Si O Si Si O O Si O O O O O O O O Si O O O Si O O O O Si Si Si Si O Si Si O O O O O Si O O Hf O O Hf O Hf Hf O O O Hf Hf O O Hf O Hf O Hf O O O Hf O Hf O O O O O Hf O O O O O O O O O O O O O O O O Hf O O Hf Hf O O O Hf O O Hf Hf O O O Hf O O Hf Hf O Hf Hf Hf Ti O Ti O O O Y O Ti O Ti O Ti O O Y O Ti O O O O O", "tags": "11001001010010001110111011101010100111100110100101100101011000010011101021212121212121112222221211111221222211121111211111121122221122221221212211111111111111111111111", "positions_angstrom": [[0.983, 0.897, 12.498], [4.808, 10.017, 11.489], [0.344, 5.976, 6.226], [9.718, 9.804, 5.414], [4.605, 3.16, 10.868], [4.152, 6.838, 7.913], [7.251, 0.693, 5.298], [9.007, 4.167, 11.218], [0.529, 8.757, 7.533], [6.234, 9.448, 11.019], [0.458, 9.596, 8.905], [3.5, 6.407, 6.486], [8.99, 6.735, 14.871], [6.832, 5.11, 6.776], [0.654, 3.058, 7.957], [5.507, 4.121, 6.644], [6.89, 10.279, 9.797], [9.91, 8.308, 11.325], [8.039, 5.603, 9.212], [6.113, 8.684, 7.918], [1.137, 2.623, 10.457], [5.526, 3.822, 9.721], [8.31, 5.591, 10.838], [4.323, 5.068, 6.029], [9.485, 9.624, 12.36], [3.143, 9.695, 10.701], [9.734, 6.953, 16.356], [5.189, 3.599, 8.152], [0.311, 2.091, 9.194], [5.562, 2.706, 5.772], [6.341, 7.863, 10.77], [8.28, 10.356, 7.502], [6.982, 9.855, 12.409], [6.818, 10.139, 8.185], [4.544, 0.043, 5.382], [1.947, 1.794, 11.574], [4.37, 2.937, 12.46], [6.957, 5.652, 11.763], [9.767, 9.02, 9.863], [5.759, 1.071, 5.936], [3.595, 9.379, 7.533], [7.849, 5.588, 14.956], [6.956, 3.114, 10.051], [9.48, 6.137, 7.155], [2.746, 2.809, 12.546], [8.721, 3.647, 7.506], [3.735, 7.748, 5.524], [1.745, 9.296, 9.877], [0.486, 8.895, 5.899], [9.264, 2.039, 9.629], [0.771, 8.006, 12.122], [1.92, 6.02, 6.703], [4.563, 8.34, 8.337], [8.288, 1.649, 11.964], [1.916, 9.595, 5.454], [5.369, 5.435, 9.862], [0.292, 7.362, 5.329], [5.669, 6.409, 11.114], [8.296, 0.243, 12.754], [8.717, 0.44, 6.03], [3.476, 9.358, 5.904], [0.119, 4.393, 5.747], [10.071, 3.192, 6.741], [8.357, 2.74, 10.751], [9.642, 1.796, 6.029], [0.574, 0.648, 8.529], [4.251, 6.623, 11.858], [2.833, 9.246, 12.34], [4.981, 1.595, 13.132], [8.234, 5.179, 7.643], [9.112, 6.928, 11.233], [5.866, 0.78, 7.532], [6.559, 6.215, 22.011], [3.666, 6.449, 16.134], [4.81, 7.328, 21.72], [4.529, 10.252, 13.559], [6.557, 4.842, 23.483], [4.94, 4.648, 19.476], [1.311, 3.551, 23.111], [6.632, 0.534, 19.872], [3.061, 4.842, 23.482], [10.314, 8.77, 19.625], [8.31, 8.801, 23.107], [0.992, 9.645, 13.379], [1.312, 10.056, 21.524], [6.5, 7.806, 16.53], [8.219, 4.469, 19.496], [5.743, 9.846, 15.161], [3.058, 6.215, 22.008], [3.059, 10.092, 23.483], [10.06, 0.968, 22.007], [10.06, 4.844, 23.484], [3.06, 2.401, 23.538], [6.56, 7.651, 23.536], [1.461, 9.931, 19.369], [1.311, 4.806, 21.527], [10.145, 7.266, 18.309], [5.849, 8.685, 19.01], [10.22, 6.194, 14.022], [0.332, 10.018, 15.319], [3.133, 8.781, 19.449], [8.308, 4.806, 21.528], [8.31, 3.551, 23.11], [2.966, 5.935, 19.878], [10.06, 2.403, 23.535], [3.059, 7.651, 23.533], [4.81, 2.08, 21.72], [10.06, 7.654, 23.535], [2.943, 0.829, 10.729], [1.912, 8.13, 14.606], [6.669, 6.031, 19.97], [8.308, 10.056, 21.523], [1.254, 3.068, 17.82], [8.451, 10.467, 17.413], [3.18, 3.166, 16.025], [7.916, 5.571, 17.815], [8.309, 7.33, 21.719], [2.849, 10.498, 14.688], [6.52, 3.49, 19.335], [4.75, 10.349, 19.34], [2.952, 0.8, 19.943], [4.422, 1.112, 17.808], [7.682, 9.647, 15.676], [6.559, 0.965, 22.01], [4.102, 8.642, 9.827], [5.73, 4.261, 16.328], [10.059, 10.094, 23.476], [1.311, 8.801, 23.107], [4.809, 10.053, 21.526], [1.311, 2.083, 21.72], [8.38, 9.919, 19.391], [1.271, 4.439, 19.3], [4.811, 4.804, 21.525], [6.56, 2.401, 23.536], [6.56, 10.092, 23.482], [4.81, 8.799, 23.109], [1.372, 5.884, 17.842], [8.309, 2.082, 21.719], [3.059, 0.965, 22.011], [3.081, 7.165, 18.195], [1.309, 7.331, 21.718], [4.183, 4.594, 15.17], [10.059, 6.216, 22.011], [4.811, 3.55, 23.109], [3.023, 7.243, 13.051], [4.498, 8.028, 13.951], [4.845, 8.063, 15.785], [9.991, 0.715, 19.699], [9.892, 3.423, 19.378], [2.711, 5.684, 13.894], [9.977, 1.849, 17.717], [4.889, 4.134, 13.406], [6.594, 7.211, 18.39], [10.08, 5.907, 19.81], [7.513, 4.488, 16.345], [4.923, 6.222, 18.228], [3.005, 2.236, 17.601], [1.664, 0.537, 17.544], [8.275, 8.023, 18.616], [1.255, 6.26, 15.464], [8.373, 8.193, 14.556], [1.898, 9.734, 16.113], [8.564, 3.116, 16.729], [8.296, 0.47, 14.34], [1.33, 8.389, 17.568], [3.338, 3.528, 18.987], [3.765, 8.892, 16.93]]}, "run_times": ["melt and quench of 2 cells with the learned potential PET-MAD, 64 runs (167 atoms): 3,027 to 7,310 s each on 4 vCPUs (AMD EPYC, Intel Xeon).", "r²SCAN relaxation, 128 runs (167 atoms): 113 to 884 s each on 16 vCPUs (AMD EPYC, Intel Xeon).", "HSE06 single point, 4 runs (167 atoms): 478 to 940 s each on 16 vCPUs (AMD EPYC, Intel Xeon)."]}